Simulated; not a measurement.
{"series": "A radical breaks one of a surface atom's bonds (the surface: Si(111), with one H on each top Si atom; the site: 1; the bond: to *Si (a back bond); the atom's end groups: F₃; the atom's bonds to the solid: 1; the atom that the radical attacks: the reacting one; the added atom: Si)", "what_changes": "the etchant", "about": "These values are gathered from the members' own records, and the series may have further members that aren't given here. A pair of members is compared in the methods that have both. The methods disagree on it if two put it in opposite orders, each by more than any stated margin, and it's otherwise too close to tell if one is within that margin. Signs are counted likewise. A percentage is null where the mean size is within the margin. Agreement between methods doesn't show that they're right.", "quantities": [{"quantity": "the largest rise on the whole way from the reactants to the products, any desorption included, in eV", "methods_and_checks": ["Plane-wave PAW DFT on slabs in the DFT code, with no zero-point terms. A learned potential proposed the structures, r²SCAN+rVV10 converged them, and any other method is a single point on those. For five abstractions of H from silanes and germane by H or Br atoms in the gas, whose measured activation energies are 0.03 to 0.22 eV, r²SCAN+rVV10 and HSE06-D3(BJ) gave no barrier, and CCSD(T) on r²SCAN+rVV10's paths was 67% too low, so all missed our mark. The highest step of one atom's removal didn't predict the measured activation energies of eight whole etches of Si and SiO₂, and missed our mark. Three of those, all by halogens or their atoms, had a stage for which no path to a stable product was found, and the other five were off by 0.8 eV on average (about 80%). RPBE has no dispersion term, so can put a state that dispersion binds, as it does a large adsorbed molecule, far too high. The methods' agreement is therefore also counted without it. A value “on a cluster” is a hybrid's on the slab, corrected to the named method on a cluster that is cut from it, and so isn't independent of that hybrid's."], "members": [{"member": "F", "note": "No saddle was found. Its own record lists a doubt.", "r²SCAN+rVV10": 0.22, "CCSD(T) on a cluster": 0.2, "HSE06-D3(BJ)": 0.27, "rev-vdW-DF2": 0.2, "RPBE": 0.0, "ωB97M-V on a cluster": 0.24}, {"member": "H", "note": "No saddle was found. Its own record lists a doubt. Its path was found by leading the etchant in along one line, and a free one may react elsewhere first.", "r²SCAN+rVV10": 0.2, "CCSD(T) on a cluster": 0.21, "HSE06-D3(BJ)": 0.28, "rev-vdW-DF2": 0.2, "RPBE": 0.0, "ωB97M-V on a cluster": 0.23}], "agreement": {"margin": 0.03, "all methods but CCSD(T) on a cluster and RPBE and ωB97M-V on a cluster": {"on_each_member's_sign": {"agree": 2, "disagree": 0}, "on_each_pair's_order": {"agree": 0, "disagree": 0, "too_close_to_tell": 1}}, "all methods": {"on_each_member's_sign": {"agree": 0, "disagree": 0, "too_close_to_tell": 2}, "on_each_pair's_order": {"agree": 0, "disagree": 0, "too_close_to_tell": 1}}, "HSE06-D3(BJ) against r²SCAN+rVV10": {"on_each_member's_sign": {"agree": 2, "disagree": 0}, "on_each_pair's_order": {"agree": 0, "disagree": 0, "too_close_to_tell": 1}, "mean_difference": 0.065, "mean_absolute_difference_as_percent_of_the_mean_size": 31.0, "mean_absolute_difference_in_changes_between_members_as_percent_of_their_mean_size": null}, "rev-vdW-DF2 against r²SCAN+rVV10": {"on_each_member's_sign": {"agree": 2, "disagree": 0}, "on_each_pair's_order": {"agree": 0, "disagree": 0, "too_close_to_tell": 1}, "mean_difference": -0.01, "mean_absolute_difference_as_percent_of_the_mean_size": 4.8, "mean_absolute_difference_in_changes_between_members_as_percent_of_their_mean_size": null}, "CCSD(T) on a cluster against r²SCAN+rVV10": {"on_each_member's_sign": {"agree": 2, "disagree": 0}, "on_each_pair's_order": {"agree": 0, "disagree": 0, "too_close_to_tell": 1}, "mean_difference": -0.005, "mean_absolute_difference_as_percent_of_the_mean_size": 7.1, "mean_absolute_difference_in_changes_between_members_as_percent_of_their_mean_size": null}, "RPBE against r²SCAN+rVV10": {"on_each_member's_sign": {"agree": 0, "disagree": 0, "too_close_to_tell": 2}, "on_each_pair's_order": {"agree": 0, "disagree": 0, "too_close_to_tell": 1}, "mean_difference": -0.21, "mean_absolute_difference_as_percent_of_the_mean_size": 100.0, "mean_absolute_difference_in_changes_between_members_as_percent_of_their_mean_size": null}, "ωB97M-V on a cluster against r²SCAN+rVV10": {"on_each_member's_sign": {"agree": 2, "disagree": 0}, "on_each_pair's_order": {"agree": 0, "disagree": 0, "too_close_to_tell": 1}, "mean_difference": 0.025, "mean_absolute_difference_as_percent_of_the_mean_size": 11.9, "mean_absolute_difference_in_changes_between_members_as_percent_of_their_mean_size": null}}}, {"quantity": "the reaction energy, in eV", "methods_and_checks": ["Plane-wave PAW DFT on slabs in the DFT code, with no zero-point terms. A learned potential proposed the structures, r²SCAN+rVV10 converged them, and any other method is a single point on those. For five abstractions of H from silanes and germane by H or Br atoms in the gas, whose measured activation energies are 0.03 to 0.22 eV, r²SCAN+rVV10 and HSE06-D3(BJ) gave no barrier, and CCSD(T) on r²SCAN+rVV10's paths was 67% too low, so all missed our mark. The highest step of one atom's removal didn't predict the measured activation energies of eight whole etches of Si and SiO₂, and missed our mark. Three of those, all by halogens or their atoms, had a stage for which no path to a stable product was found, and the other five were off by 0.8 eV on average (about 80%). RPBE has no dispersion term, so can put a state that dispersion binds, as it does a large adsorbed molecule, far too high. The methods' agreement is therefore also counted without it. A value “on a cluster” is a hybrid's on the slab, corrected to the named method on a cluster that is cut from it, and so isn't independent of that hybrid's."], "members": [{"member": "F", "note": "Its own record lists a doubt.", "r²SCAN+rVV10": -3.77, "CCSD(T) on a cluster": -3.74, "HSE06-D3(BJ)": -3.5, "rev-vdW-DF2": -3.82, "RPBE": -3.88, "ωB97M-V on a cluster": -3.62}, {"member": "H", "note": "Its own record lists a doubt.", "r²SCAN+rVV10": -1.05, "CCSD(T) on a cluster": -1.06, "HSE06-D3(BJ)": -0.89, "rev-vdW-DF2": -1.12, "RPBE": -1.39, "ωB97M-V on a cluster": -0.99}], "agreement": {"margin": 0.03, "all methods but CCSD(T) on a cluster and RPBE and ωB97M-V on a cluster": {"on_each_member's_sign": {"agree": 2, "disagree": 0}, "on_each_pair's_order": {"agree": 1, "disagree": 0}}, "all methods": {"on_each_member's_sign": {"agree": 2, "disagree": 0}, "on_each_pair's_order": {"agree": 1, "disagree": 0}}, "HSE06-D3(BJ) against r²SCAN+rVV10": {"on_each_member's_sign": {"agree": 2, "disagree": 0}, "on_each_pair's_order": {"agree": 1, "disagree": 0}, "mean_difference": 0.215, "mean_absolute_difference_as_percent_of_the_mean_size": 8.9, "mean_absolute_difference_in_changes_between_members_as_percent_of_their_mean_size": 4.0}, "rev-vdW-DF2 against r²SCAN+rVV10": {"on_each_member's_sign": {"agree": 2, "disagree": 0}, "on_each_pair's_order": {"agree": 1, "disagree": 0}, "mean_difference": -0.06, "mean_absolute_difference_as_percent_of_the_mean_size": 2.5, "mean_absolute_difference_in_changes_between_members_as_percent_of_their_mean_size": 0.7}, "CCSD(T) on a cluster against r²SCAN+rVV10": {"on_each_member's_sign": {"agree": 2, "disagree": 0}, "on_each_pair's_order": {"agree": 1, "disagree": 0}, "mean_difference": 0.01, "mean_absolute_difference_as_percent_of_the_mean_size": 0.8, "mean_absolute_difference_in_changes_between_members_as_percent_of_their_mean_size": 1.5}, "RPBE against r²SCAN+rVV10": {"on_each_member's_sign": {"agree": 2, "disagree": 0}, "on_each_pair's_order": {"agree": 1, "disagree": 0}, "mean_difference": -0.225, "mean_absolute_difference_as_percent_of_the_mean_size": 9.3, "mean_absolute_difference_in_changes_between_members_as_percent_of_their_mean_size": 8.5}, "ωB97M-V on a cluster against r²SCAN+rVV10": {"on_each_member's_sign": {"agree": 2, "disagree": 0}, "on_each_pair's_order": {"agree": 1, "disagree": 0}, "mean_difference": 0.105, "mean_absolute_difference_as_percent_of_the_mean_size": 4.4, "mean_absolute_difference_in_changes_between_members_as_percent_of_their_mean_size": 3.3}}}]}